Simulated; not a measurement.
{"formula": "Nb2TeS3", "space_group": "Pm", "property": "electric field gradients and quadrupole couplings", "method": {"name": "r²SCAN+rVV10", "program": "dft", "known_error": "In our tests on 74 crystals, none a known magnet or with a U, 83 quadrupole couplings lay typically 10% from the measured ones, but small ones can be far off, and in four salts with nearly degenerate d orbitals Fe's Mössbauer splittings were mostly 1.6 to 3 times too large."}, "notes": ["The gradients are for atoms at rest. Vzz is the tensor's principal value of largest size. A coupling is the size of eQVzz/h, for the isotope's tabulated quadrupole moment Q (Stone, IAEA, INDC(NDS)-0833, 2021). A site's number counts its element's sites in the structure's order.", "Spin–orbit coupling is left out, which can move the gradients at and beside Te. In our tests it moved some heavy elements' by next to nothing, and Bi's in Bi₂Se₃ by over half.", "The remaining notes are on the crystal's structure and ground state.", "r²SCAN+rVV10 can choose the wrong magnetic order, or give one to a crystal that really has none."], "caution": "Some of these results are doubtful; see the notes after them.", "structure": {"cell": {"a": 5.907, "b": 3.423, "c": 7.627, "beta": 121.75}, "sites": [["Nb", "1a", 0, 0, 0], ["Nb", "1b", 0.4835, 0.5, 0.9963], ["Te", "1a", 0.8639, 0, 0.3011], ["S", "1a", 0.5072, 0, 0.7743], ["S", "1b", -0.0066, 0.5, 0.7609], ["S", "1b", 0.3212, 0.5, 0.2385]], "relaxed_in": "r²SCAN+rVV10", "starting_structure": "a calculated one from the Open Quantum Materials Database"}, "values": {"sites": {"Nb1": {"Vzz_1e21_V_per_m2": -7.1, "asymmetry": 0.21, "isotope": "93Nb", "quadrupole_coupling_size_MHz": 54.9, "highest_NQR_line_MHz": 9.12}, "Nb2": {"Vzz_1e21_V_per_m2": -6.29, "asymmetry": 0.1, "Vzz_axis": "at 50° to its shortest bond (to S)", "isotope": "93Nb", "quadrupole_coupling_size_MHz": 48.7, "highest_NQR_line_MHz": 8.1}, "Te": {"Vzz_1e21_V_per_m2": -15.0, "asymmetry": 0.94}, "S1": {"Vzz_1e21_V_per_m2": -2.4, "asymmetry": 0.55, "isotope": "33S", "quadrupole_coupling_size_MHz": 4.03, "highest_NQR_line_MHz": 2.11}, "S2": {"Vzz_1e21_V_per_m2": -3.04, "asymmetry": 0.43, "isotope": "33S", "quadrupole_coupling_size_MHz": 5.09, "highest_NQR_line_MHz": 2.62}, "S3": {"Vzz_1e21_V_per_m2": -5.18, "asymmetry": 0.18, "isotope": "33S", "quadrupole_coupling_size_MHz": 8.7, "highest_NQR_line_MHz": 4.37}}}, "ground_state": {"method": "r²SCAN+rVV10", "program": "dft", "energy_above_hull_meV_per_atom": 90, "magnetic_order": "antiferromagnetic"}, "notes_on_the_results": {"notes": ["By Löwdin's projections, Nb1's d orbitals hold 4.04 electrons, and dxy + dx²−y² − (dxz + dyz)/2 − dz² is −0.01, with z along the axis of Vzz; Nb2's d orbitals hold 4.11 electrons, and dxy + dx²−y² − (dxz + dyz)/2 − dz² is −0.02, with z along the axis of Vzz. These counts move charge from anions to cations, so they compare only between sites with like neighbours, and to about 0.03 electron. A positive imbalance makes Vzz more positive, but uneven p orbitals, which aren't counted, often outweigh it.", "The gradients are those of the magnetic state, whose order, uneven filling of the orbitals or slight distortion can give a site a gradient or an asymmetry that the structure's symmetry forbids. Where it makes a site's atoms differ, the largest is given. Vzz runs from −7.10 to −6.03 at Nb1, from −2.40 to −1.61 at S1, from −3.04 to −2.38 at S2 and from −5.18 to −4.99 at S3. An NQR line leaves out the hyperfine field of that order, which would split it.", "Where the asymmetry is near 1, Vzz's sign and axis say little.", "The remaining notes are on the crystal's structure and ground state.", "The crystal's relaxation moved far from the starting structure.", "In its magnetic order, a distortion shifts atoms by up to 0.01 Å, which is averaged out in the structure that is given.", "Calculated moments can open a gap as narrow as this crystal's in one that is really a metal, as r²SCAN's do in TaSe₂, though a real gap may also be wider."]}, "run_times": {"this_property": ["r²SCAN+rVV10 single point with electric field gradients (24 atoms, 192 k-points, spin-polarised): 3.4 min on 16 vCPUs (AMD EPYC).", "r²SCAN+rVV10 single point (24 atoms, 192 k-points, spin-polarised): 4.0 min on 16 vCPUs (AMD EPYC).", "Together these used 2.0 vCPU-hours."]}}